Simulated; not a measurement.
{"formula": "BaIr2Si2", "space_group": "I4/mmm", "property": "optical response and colour of a metal", "method": {"name": "r²SCAN", "program": "dft", "known_error": "In our tests on 21 metals, its reflectance near 633 nm missed the measured one by 4 percentage points in the median, but by 19 to 28 in copper, TiN and AuAl₂, and in an earlier test by 38 in VN."}, "notes": ["The spectrum is that of independent particles, without local fields or spin–orbit coupling. The free electrons' damping isn't calculated, but taken as 0.1 eV. The transitions between bands are smeared by 0.1 eV, and their lifetimes, which would smooth peaks and dips, are left out.", "A reflectance is a flat surface's at normal incidence, and the colour is that of its mirror reflection in daylight. They and ε are means over polarisations. The film is free-standing and has that mean ε, and the sunlight is AM1.5G. The sphere is far smaller than the wavelength, and a value for a range is a mean over photon energy.", "The lowest plasmon is taken as the first energy at which ε₁ rises through zero with an ε₂ under 2, or under 5 if that zero is sharp. The strongest peak of energy loss can lie far higher. Over 8 eV ε₁ often grazes zero, so the plasmon can be many eV wide, and another zero could have counted. Its energy hasn't been tested against measurement."], "caution": "The crystal's structure or ground state is in some doubt; see the notes after the results.", "structure": {"cell": {"a": 4.119, "c": 12.096}, "sites": [["Ba", "2a", 0, 0, 0], ["Ir", "4d", 0, 0.5, 0.25], ["Si", "4e", 0, 0, 0.3471]], "relaxed_in": "r²SCAN", "starting_structure": "a calculated one from the Open Quantum Materials Database"}, "values": {"unscreened_plasma_energy_of_free_electrons_eV": 3.37, "least_unscreened_plasma_energy_over_polarisations_eV": 2.89, "polarisation_of_plasmon_and_onset": "along c", "lowest_plasmon_eV": 8.92, "interband_onset_eV": null, "reflectance_percent": {"450 nm": 36, "550 nm": 40, "633 nm": 50, "650 nm": 51}, "permittivity_at_633_nm": {"ε1": 0.04, "ε2": 13}, "interband_ε2": {"0.5 eV": 15, "0.75 eV": 16, "1 eV": 15, "1.25 eV": 17, "1.5 eV": 20, "2 eV": 12, "3 eV": 12, "5 eV": 6.4}, "colour_CIELAB": {"L*": 71, "a*": 6, "b*": 7, "C*": 9}, "sunlight_absorbed_by_an_opaque_piece_percent": 53, "daylight_through_a_10_nm_film_percent": 39, "width_of_hyperbolic_range_eV": 0.0, "absorption_of_a_small_sphere_in_water_um2_per_um3": {"400 to 700 nm": 18, "700 to 1350 nm": 5.8}, "mean_interband_ε2_from_800_to_2500_nm": 17}, "ground_state": {"method": "r²SCAN", "program": "dft", "energy_above_hull_meV_per_atom": 57, "magnetic_order": "none"}, "notes_on_the_results": {"notes": ["The free electrons' plasma energy is 3.37 eV (2.9 across c and 4.2 along c). The plasmon is given for light polarised along c, where the crystal conducts best. That polarisation's ε₁ first rises through zero at 1.20 eV, but with an ε₂ of 16 that is too damped to count as a plasmon. The lowest zero that is sharp, or has little loss, is the plasmon at 8.92 eV.", "Up to 8 eV, the mean ε₂ of the transitions between bands has a local peak of 21 at 1.6 eV. For light polarised along c, the ε₂ of the transitions between bands is already over 1 at 0.3 eV, the lowest energy that is looked at, so no onset is given. A clear window, in which it stays under 1 just above the plasmon, is looked for only where the plasmon lies under 5 eV.", "At 633 nm, by axis, ε is 3.2 + 15i across c and −6.3 + 9.9i along c. Depending on the polarisation, it reflects 46% across c and 59% along c, a contrast of 13 points.", "Between 0.5 and 5 eV, a small sphere of it in water absorbs with its most prominent peak at 2.20 eV, where its cross-section for each volume is 22 μm² per μm³ and ε is −2.3 + 5.4i for the polarisation that absorbs most. By 5 eV that cross-section has risen further, to 55. The sphere's plasmon needs ε₁ near −3.5 and a small ε₂.", "From 4.37 eV to 5.88 eV, ε₁ is negative for one polarisation and positive for another, and that is the widest of several such stretches. But to count as hyperbolic it has to be larger in size than ε₂ in both, and no such range is 0.05 eV wide. Within that stretch it comes nearest at 4.92 eV, where ε is −1.5 + 7.7i across c and 4.0 + 4.9i along c.", "The remaining notes are on the crystal's structure and ground state.", "The crystal lies 57 meV per atom above another structure of this formula, one from the Materials Project in space group P2_1/c."]}, "run_times": {"this_property": ["r²SCAN single point with independent-particle optics (5 atoms, 576 k-points, 72 bands, k·p interpolation between the k-points): 44 s on 4 vCPUs (Intel Xeon)."]}}